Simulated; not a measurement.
{"formula": "Pr2Nd3PuN6", "space_group": "C2/m", "property": "relaxed structure and formation energy", "method": {"name": "r²SCAN", "program": "our DFT code", "known_error": "On compounds of Pa to Cm in our tests, with or without rVV10, it missed over 50 measured formation enthalpies by 0.07 to 0.08 eV per atom and 147 volumes by 2.2% on average."}, "notes": ["A learned potential took the relaxation's first steps, and DFT finished it. No distortion of lower symmetry was looked for, except any that an order of spins or orbitals brings, so the crystal may be unstable against one.", "The values with spin–orbit coupling rest on a further run, with no atom moved and the spins started along c. All the others leave it out. The coupling's change in the states at the Fermi level is from a coarse mesh of k-points, which in our tests left it up to 0.06 per eV per atom off.", "The hull is built from a list of measured and predicted phases of these elements, in the same method. Most of those were relaxed by a learned potential and then loosely by DFT, which in a few left the potential's cell as it was.", "The density takes Pu's mass number as 244.", "The states at the Fermi level are averaged over about 0.1 eV.", "A label such as Nd1 counts that element's sites, in the structure's order.", "Our list of phases has no other structure of this formula, so none was compared.", "Pr and Nd are calculated as trivalent, with their 4f electrons held in the core, so those moments and levels are left out. Their PAW files are pslibrary's, regenerated with an added f projector that was set by agreement with VASP.", "Holding 4f in the core leaves false steps in formation energy from one lanthanide to the next. The energy above the hull mostly cancels these steps. A frozen 4f shell overstates the lanthanides' contraction.", "A partly filled 5f shell has several states in r²SCAN, and a calculation can end in one that is up to 0.1 eV per atom above the lowest, with another gap and another ranking of the magnetic orders. In our tests, r²SCAN's volumes for metals with moments on plutonium ran from 6% too small to 10% too large.", "The moments on plutonium are the spins alone, without the orbital moment, which opposes the spin and is usually as large or larger. The real moments on plutonium, and their order, may be quite different, and in many such metals they vanish.", "Plutonium has no stable isotope, so this crystal is radioactive.", "DFT can miss strong correlation in the 5f bands of plutonium, so the real states at the Fermi level may be quite different.", "The formation energy isn't corrected for spin–orbit coupling.", "Its values with spin–orbit coupling are our DFT code's without it, plus the changes that VASP finds in r²SCAN, since our DFT code can't add it with our PAW files that hold 4f electrons in the core.", "r²SCAN can give a metal moments that are too large, or that the real one lacks, and can choose the wrong order."], "caution": "Some of these results are doubtful; see the notes after them.", "structure": {"cell": {"a": 6.292, "b": 10.895, "c": 6.286, "beta": 109.52}, "sites": [["Pr", "4g", 0, 0.1668, 0], ["Nd", "2c", 0, 0, 0.5], ["Nd", "4h", 0, 0.3351, 0.5], ["Pu", "2b", 0, 0.5, 0], ["N", "4i", 0.2638, 0, 0.246], ["N", "8j", 0.2391, 0.342, 0.2433]], "relaxed_in": "r²SCAN", "before_relaxation": {"source": "a calculated one from the Alexandria database", "space_group": "C2/m", "cell": {"a": 6.288, "b": 10.876, "c": 6.275, "beta": 109.55}, "sites": [["Pr", "4g", 0, 0.1664, 0], ["Nd", "2c", 0, 0, 0.5], ["Nd", "4h", 0, 0.3351, 0.5], ["Pu", "2b", 0, 0.5, 0], ["N", "4i", 0.2672, 0, 0.2434], ["N", "8j", 0.2338, 0.3454, 0.2381]]}}, "values": {"formation_energy_eV_per_atom": -1.562, "energy_above_hull_meV_per_atom": 0, "band_gap_eV": 0.0, "states_at_fermi_level_per_eV_per_atom": 0.29, "unenhanced_sommerfeld_coefficient_mJ_per_K2_per_mol_of_atoms": 0.69, "density_g_per_cm3": 8.52, "volume_Å3_per_atom": 16.92, "magnetic_order_without_4f_moments": "ferromagnetic", "kind_of_order_is_decided_in_this_method": false, "net_moment_without_4f_moments_μB_per_formula_unit": 4.38, "band_gap_with_spin_orbit_eV": 0.0, "states_at_fermi_level_with_spin_orbit_per_eV_per_atom": 0.35, "dimensions_of_bonding": 3, "is_polar": false, "nearest_neighbours_Å": {"Pu–N": 2.46, "Nd–N": 2.53, "Pr–N": 2.59}, "neighbours": {"Pr": "6 N at 2.59 Å, 6 Nd (4 at 3.63 and 2 at 3.64 Å), 3 Pu at 3.63 Å and 3 Pr at 3.63 Å [PrN₆ octahedron, angles 85 to 92°]", "Nd1": "6 N (4 at 2.55 and 2 at 2.66 Å), 6 Nd (4 at 3.62 and 2 at 3.65 Å), 2 Pu at 3.63 Å and 4 Pr at 3.63 Å [NdN₆ octahedron, angles 85 to 95°]", "Nd2": "6 N (2 at 2.53, 2 at 2.55 and 2 at 2.69 Å), 6 Nd (1 at 3.59, 2 at 3.62 and 3 at 3.65 Å), 2 Pu at 3.62 Å and 4 Pr (2 at 3.63 and 2 at 3.64 Å) [NdN₆ octahedron, angles 86 to 92°]", "Pu": "6 N (4 at 2.46 and 2 at 2.48 Å), 6 Nd (4 at 3.62 and 2 at 3.63 Å) and 6 Pr at 3.63 Å [PuN₆ octahedron]", "N1": "1 Pu at 2.48 Å, 3 Nd (2 at 2.53 and 1 at 2.66 Å) and 2 Pr at 2.59 Å", "N2": "1 Pu at 2.46 Å, 3 Nd (2 at 2.55 and 1 at 2.69 Å) and 2 Pr at 2.59 Å"}, "lowest_mixture_of_other_formulas": [{"formula": "PrNdN2", "space_group": "R-3m", "share_of_atoms": 0.333, "formation_energy_eV_per_atom": -1.545, "structure_is_by_analogy": true}, {"formula": "NdN", "space_group": "Fm-3m", "share_of_atoms": 0.333, "formation_energy_eV_per_atom": -1.59, "structure_is_from": "the Materials Project"}, {"formula": "PrPuN2", "space_group": "R-3m", "share_of_atoms": 0.333, "formation_energy_eV_per_atom": -1.55, "structure_is_by_analogy": true}], "energy_above_that_mixture_meV_per_atom": 0}, "notes_on_the_results": {"notes": ["Through its 6 N, Pr shares edges with 3 Pr, 6 Nd and 3 Pu, and corners with 6 Nd. Through its 6 N, each Nd shares edges with 4 Pr, 6 Nd and 2 Pu, and corners with 4 Pr and 2 Pu. Through its 6 N, Pu shares edges with 6 Pr and 6 Nd, and corners with 6 Nd.", "The formation energy is relative to double hcp Pr, double hcp Nd, distorted δ-Pu (not its usual form, antiferromagnetic in r²SCAN, unlike the real metal) and N₂ molecules.", "The magnetic order is undecided, since the lowest states are too close to rank with confidence."]}, "run_times": {"relaxation_and_ground_state": ["The learned potential PET-OMat, first guess at the structure, which DFT may not use (12 atoms): 9 s on 4 vCPUs (AMD EPYC).", "Our DFT code, r²SCAN single point (12 atoms, 60 k-points, spin-polarised): 93 s on 4 vCPUs (Intel Xeon).", "Our DFT code, r²SCAN single point, 13 runs (spin-polarised): from 29 s (12 atoms, 320 k-points, light settings) to 4.6 min (48 atoms, 80 k-points, light settings) on 16 vCPUs, summing to 22 min.", "Our DFT code, r²SCAN relaxation (12 atoms, 6×6×6 k-mesh, spin-polarised, 8 steps): 3.2 min on 16 vCPUs (Intel Xeon).", "Our DFT code, r²SCAN single point with band energies (12 atoms, 8×8×8 k-mesh, bands at 306 k-points, spin-polarised): 88 s on 16 vCPUs (AMD EPYC)."]}}